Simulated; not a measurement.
{"formula": "NbFeIrZn", "space_group": "F-43m", "property": "altermagnetism and spin splitting", "method": {"name": "r²SCAN", "program": "dft", "known_error": "Its classing of a given order agreed with a second analysis for all 137 antiferromagnets in our tests, so it is as sure as the calculated order and structure."}, "notes": ["The values leave out spin–orbit coupling.", "The remaining notes are on the crystal's structure and ground state.", "r²SCAN puts the magnetic metals Cr, Fe and Co too low in energy beside many of their compounds, so one that has been made can seem unstable, most of all where that element is among its competing phases.", "r²SCAN can give a metal moments that are too large, or that the real one lacks, and can choose the wrong order."], "caution": "The crystal's structure or ground state is in some doubt; see the notes after the results.", "values": {"is_altermagnet": false, "largest_spin_moment_within_a_sphere_μB": 2.6}, "structure": {"cell": {"a": 6.127}, "sites": [["Nb", "4a", 0, 0, 0], ["Fe", "4c", 0.25, 0.25, 0.25], ["Ir", "4d", 0.75, 0.75, 0.75], ["Zn", "4b", 0.5, 0.5, 0.5]], "relaxed_in": "r²SCAN", "starting_structure": "a calculated one from the Open Quantum Materials Database"}, "ground_state": {"method": "r²SCAN", "program": "dft", "energy_above_hull_meV_per_atom": 77, "magnetic_order": "antiferromagnetic"}, "notes_on_the_results": {"notes": ["In the calculated order, spins are opposed in 2/3 of the Fe–Fe pairs at 4.33 Å and in none at 6.13 Å. The real crystal's pattern can be another.", "It isn't an altermagnet, since a translation takes one spin's atoms to the other's, which makes the two spins' bands the same at every k-point. None of the orders that were searched is one.", "The remaining notes are on the crystal's structure and ground state.", "In its magnetic order, a distortion strains the crystal by up to 1.1%, which is averaged out in the structure that is given."]}}